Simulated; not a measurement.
{"formula": "Na3Sr2PaSe6", "space_group": "C2/m", "property": "orbital make-up of the electronic states", "method": {"name": "r²SCAN+rVV10, with Löwdin's projections of the states", "program": "our DFT code", "known_error": "In our tests on 61 crystals, our DFT code and VASP agreed within 0.05 eV on a centre and 1 point on a share nine times in ten, but another choice of orbitals often changes a share by 10 to 60% of itself, and typically moves a centre by 0.1 eV, or by 0.3 for an early metal's d and 0.7 for a metal's p."}, "notes": ["Our DFT code projects the states on free atoms' orbitals, made orthogonal by Löwdin's method, and our own script averages over energy, so counts and shares are approximate.", "A shell's centre is the mean energy of the middle 80% of its filled states, over all its element's atoms, and its marks are the means around their 10% and 90% points. Its count includes its share of the bonds, so a formally empty shell has one too.", "Energies are from the valence-band top, and states are counted down to −12 eV, or −17 for Pa 6d and Se 4p. A shell may have gaps between its marks, so its centre is a mean and needn't be a level. Weight in a distant band can pull a mark far out, and the centre too.", "In reality the 5f states of Pa are much changed by spin–orbit coupling and by correlation, which are left out, so their figures are only a rough guide.", "The shares of the highest filled and the lowest empty state are means over any states that are degenerate with them. Those within 0.3 eV can differ, since a flatter band nearby can outweigh that state.", "The rest of the states lies in shells that aren't named, such as most elements' outer s, or in no orbital, as between the atoms. Most metals' empty p shells aren't projected on, so their neighbours' counts and shares take in part of that weight.", "The empty d shell of Sr is projected on for the shares, and not for the counts.", "The d shells of Sr and Pa are wide enough to take in part of the neighbours' states, so their weight in the filled states can be too high.", "These states are calculated without spin–orbit coupling, which would split Se 4p.", "The remaining notes are on the crystal's structure and ground state.", "Few compounds of Pa have been made, so a missing competing phase is likelier than usual.", "The gap in r²SCAN+rVV10 is typically 20 to 30% too narrow, by our tests.", "With spin–orbit coupling a gap in r²SCAN+rVV10 is usually too narrow, so it needn't be nearer the real one than the gap without."], "values": {"filled_shells": {"Pa 6d": {"electrons_per_atom": 2.8, "centre_eV": null, "lower_mark_eV": null, "upper_mark_eV": -1.3}, "Pa 5f": {"electrons_per_atom": 1.7, "centre_eV": -0.71, "lower_mark_eV": -2.0, "upper_mark_eV": -0.3}, "Se 4p": {"electrons_per_atom": 5.0, "centre_eV": -1.2, "lower_mark_eV": -2.3, "upper_mark_eV": -0.3}}, "shares_within_0.3_eV_of_the_valence_band_top_percent": {"Se 4p": 90, "Pa 5f": 5, "Sr 4d": 3, "the rest": 2}, "shares_within_0.3_eV_of_the_conduction_band_bottom_percent": {"Pa 5f": 94, "Se 4p": 3, "Sr 4d": 2, "the rest": 1}, "shares_of_the_highest_filled_state_percent": {"Se 4p": 98, "the rest": 2}, "shares_of_the_lowest_empty_state_percent": {"Pa 5f": 97, "Sr 4d": 2}}, "structure": {"cell": {"a": 7.47, "b": 12.935, "c": 7.255, "beta": 110.31}, "sites": [["Na", "2a", 0, 0, 0], ["Na", "4g", 0, 0.3311, 0], ["Sr", "4h", 0, 0.1667, 0.5], ["Pa", "2d", 0, 0.5, 0.5], ["Se", "4i", 0.2749, 0, 0.7352], ["Se", "8j", 0.2333, 0.347, 0.7412]], "relaxed_in": "r²SCAN+rVV10", "starting_structure": "a calculated one from the Alexandria database"}, "ground_state": {"method": "r²SCAN+rVV10", "program": "our DFT code", "energy_above_hull_meV_per_atom": 0, "magnetic_order": "none"}, "notes_on_the_results": {"notes": ["Part of Pa 6d lies far down, among the s bands, which pull its lower mark down to −11.4 eV, and can pull its centre too, which comes out at −3.30 eV, so neither is given as a value."]}, "run_times": {"this_property": ["Our DFT code, r²SCAN+rVV10 single point with density of states, 2 runs (12 atoms, 4×4×4 k-mesh, 648-point k-mesh for the density of states): 41 to 43 s each on 16 vCPUs (AMD EPYC).", "Of these, the runs added for the analysis of the shells (methods run: r²SCAN+rVV10) used 11 vCPU-minutes.", "Of these, the runs added for the analysis of the band edges (methods run: r²SCAN+rVV10) used 11 vCPU-minutes.", "A calculation may also rest on runs that weren't added for it."]}}